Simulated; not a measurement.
{"title": "the first reaction of H₂O₂ near the Si–Si back bond of (*O)(*Si)(*SiH)SiH, on Si(100)-(2×1), with one H on each dimer atom", "sort": "an etchant's first reaction at a bond", "process": "chemical etching, by neutral molecules or atoms in a vacuum, with no ions, light or solvent", "equation": "the surface + H₂O₂(g) → H₂O (near the surface, with no covalent bond to it) + O (on the site's own Si49 and its neighbour Si52), with the surface's Si49–Si52 parted", "notation": "A star marks an atom that is bound to the rest of the solid, a dot a dangling bond, and (g) one molecule or atom in the gas.", "surface": "Si(100)-(2×1), with one H on each dimer atom. An O atom was put into one of the reacting atom's bonds to the solid.", "molecules": ["H₂O₂, hydrogen peroxide"], "method": {"slab": "The slab was cut from the bulk crystal, with 7 atomic layers and an H-capped back. The lowest 2 layers and their H are held. For this record DFT relaxed all but the 32 held atoms of the slab's 81 (Si₅₆H₂₄O), in a periodic cell of 10.87 by 10.87 Å at 90° (1.18 nm²) that is 25 Å high.", "dft": "Plane-wave PAW DFT in our DFT code, with a cutoff of 540 eV (around which the plane waves fade out), a 2×2 mesh of k-points shifted from Γ by 0.5 and 0.5 of a step, Gaussian smearing of 0.01 eV and a dipole correction. Each gas is one molecule in a box, at the same cutoff. Structures were converged on r²SCAN+rVV10's own forces, to 0.03 eV/Å unless a doubt says otherwise, by our optimiser, in which a learned potential only chooses the next point. Each energy is then a single point with a search for lower electronic states, magnetic ones included. The values in HSE06-D3(BJ), rev-vdW-DF2 and RPBE are such single points on r²SCAN+rVV10's structures, and not those methods' own minima or saddles. RPBE has no dispersion term, so can put a state that dispersion binds, as it does a large adsorbed molecule, far too high. VASP 6.6.1 repeated r²SCAN+rVV10's single points, with its own PAW datasets and a cutoff of 600 eV.", "search": "Paths were searched with the potential PET-MAD (PET-MAD-S 1.6, learned from r²SCAN without spin), with D3(BJ) added. From 3 choices of reacting atoms it relaxed 112 poses with the bonds half made, tried to climb from 17 of them to saddles, and drove the bonds from 10 other starts, and found 18 paths, repeats included. The choices were of these sorts: end on; side on. 6 of the lowest paths were then tried in DFT. The record gives one that runs downhill from the gas if there is one, and otherwise the lowest, preferring those without side reactions. Each saddle has a negative curvature in DFT, and was followed down on both sides. A lower path, or another reaction altogether, may exist. Any barrier between the gas and the path's start wasn't searched for in DFT. Beside those counts, a second search from 40 new starts, with another learned potential, offered DFT no further path. Paths that begin after some other reaction were refused.", "clusters": "A value “on a cluster” is the slab's in HSE06-D3(BJ), plus the named method's less HSE06-D3(BJ)'s on H14O3Si6, which is cut from each structure around the reacting atoms, with H on its 10 cut bonds. A gas is its own cluster. Those runs are our DFT code's, all-electron and scalar-relativistic, with the functionals in x2c-TZVPPall with added diffuse functions, and with no counterpoise correction. CCSD(T) is on restricted Hartree–Fock orbitals, with a frozen core and frozen natural orbitals, in x2c-TZVPPall, and MP2 adds the step to x2c-QZVPPall with diffuse functions, without extrapolating. Whatever the cluster leaves out, such as most of a molecule's binding by dispersion, stays the hybrid's. As a test of the cut, the change from r²SCAN+rVV10 to HSE06-D3(BJ) in the barrier differs by 0.01 eV between cluster and slab, or 2% of that value.", "zero_point_terms": "They are harmonic, from the vibrations of 10 atoms at and around the reacting bonds, with all the others held.", "warnings": "The optimiser's points go through the program's interface for dynamics, which can warn of a trajectory's energy whenever the search jumps to an unrelated structure. A real change of electronic state at a given structure shows against its single point, and is then listed as a doubt."}, "known_errors": ["Where 17 saddles from the same search were set against experiments, mostly for small molecules on silicon and metals, r²SCAN+rVV10's energy from the gas was off by 0.38 eV on average (70% of their mean size), and too low in 16. Against seven measured activation energies of eliminations from silanes, halodisilanes and germanes in the gas, r²SCAN+rVV10 with zero-point terms was off by 0.18 eV on average (8%), and missed our mark on the changes between like reactions (0.28 eV off, or about 100% of their mean size). On those molecules ωB97M-V (7%) and CCSD(T) (5%) met our marks. The highest step of one atom's removal didn't predict the measured activation energies of eight whole etches of Si and SiO₂, and missed our mark. Three of those, all by halogens or their atoms, had a stage for which no path to a stable product was found, and the other five were off by 0.8 eV on average (about 80%).", "In a random 44 steps with a whole barrier, a harder search from another seed moved that by a mean 0.04 eV (3%), and lowered no highest saddle by over 0.05 eV, but in two it found only a barrier 0.3 or 0.5 eV (5 or 48%) higher. Of eight with a partial or stray path, it lowered one by 1.05 eV (75% of those barriers' mean). Of 11 with no barrier, it gave a saddle in one. ", "Energies are electronic ones, extrapolated to no smearing, with no zero-point, thermal or entropy terms and no spin–orbit coupling. They hold for this slab and coverage, and the slab's size wasn't varied for this case.", "Only this bond was searched, so the etchant may react more easily at another. "], "doubts": ["This is the flat monohydride, whereas a wafer that was last cleaned in HF is rougher and richer in H.", "Some of these results are doubtful; see the notes after them."], "reacting_bonds": {"mechanism_searched": "A search for the cleavage of just this bond found no path from the whole etchant and surface. So this one asked only for one O–O bond's parting beside it, and the equation tells what followed.", "how_the_search_began": "end on", "bonds_to_break": ["O82–O83"], "pairs_that_the_search_drew_together": ["Si49–O82"]}, "outcome": "One saddle was found on the path.", "values": [{"quantity": "barrier", "definition": "The energy of the saddle less that of the path's start.", "eV": {"r²SCAN+rVV10": 0.52, "CCSD(T) on a cluster": 0.93, "HSE06-D3(BJ)": 0.9, "rev-vdW-DF2": 0.37, "RPBE": 0.48, "ωB97M-V on a cluster": 1.15, "r²SCAN+rVV10 in VASP": 0.52}, "agreement": "The slab's 3 methods with dispersion span 0.53 eV, or 102% of r²SCAN+rVV10's value.", "zero_point_term_to_add_eV": {"r²SCAN+rVV10": -0.05}}, {"quantity": "saddle's energy from the gas", "definition": "The energy of the saddle less that of the reactants apart. It's negative where the saddle lies below the gas's level.", "eV": {"r²SCAN+rVV10": 0.15, "CCSD(T) on a cluster": 0.61, "HSE06-D3(BJ)": 0.59, "rev-vdW-DF2": 0.07, "RPBE": 0.56, "ωB97M-V on a cluster": 0.82, "r²SCAN+rVV10 in VASP": 0.14}, "agreement": "The slab's 3 methods with dispersion agree on the sign, and span 0.52 eV, or 347% of r²SCAN+rVV10's value. RPBE, without dispersion, has the same sign as r²SCAN+rVV10.", "zero_point_term_to_add_eV": {"r²SCAN+rVV10": 0.0}}, {"quantity": "reverse barrier", "definition": "The energy of the saddle less that of the path's end.", "eV": {"r²SCAN+rVV10": 5.97, "CCSD(T) on a cluster": 6.57, "HSE06-D3(BJ)": 6.24, "rev-vdW-DF2": 5.54, "RPBE": 5.43, "ωB97M-V on a cluster": 6.75, "r²SCAN+rVV10 in VASP": 5.97}, "agreement": "The slab's 3 methods with dispersion span 0.70 eV, or 12% of r²SCAN+rVV10's value.", "zero_point_term_to_add_eV": {"r²SCAN+rVV10": -0.05}}, {"quantity": "largest rise", "definition": "Each method's own largest rise from one state to a later one, between the reactants and the products, among the states that it calculated. In r²SCAN+rVV10 it's from the path's start to the saddle.", "eV": {"r²SCAN+rVV10": 0.52, "CCSD(T) on a cluster": 0.93, "HSE06-D3(BJ)": 0.9, "rev-vdW-DF2": 0.37, "RPBE": 0.56, "ωB97M-V on a cluster": 1.15, "r²SCAN+rVV10 in VASP": 0.52}, "agreement": "The slab's 3 methods with dispersion span 0.53 eV, or 102% of r²SCAN+rVV10's value.", "zero_point_term_to_add_eV": {"r²SCAN+rVV10": -0.05}}, {"quantity": "adsorption energy", "definition": "The energy of the path's start less that of the reactants apart. It's negative where the gas binds, before it reacts. Only places near the reacting sites were searched.", "eV": {"r²SCAN+rVV10": -0.37, "CCSD(T) on a cluster": -0.32, "HSE06-D3(BJ)": -0.3, "rev-vdW-DF2": -0.31, "RPBE": 0.08, "ωB97M-V on a cluster": -0.33, "r²SCAN+rVV10 in VASP": -0.38}, "agreement": "The slab's 3 methods with dispersion agree on the sign, and span 0.07 eV, or 19% of r²SCAN+rVV10's value. RPBE, without dispersion, has the opposite sign to r²SCAN+rVV10.", "zero_point_term_to_add_eV": {"r²SCAN+rVV10": 0.05}}, {"quantity": "reaction energy", "definition": "The energy of the path's end less that of the reactants apart. It's negative where the step releases energy. The product is the minimum in which this path ends, and may not be the lowest.", "eV": {"r²SCAN+rVV10": -5.82, "CCSD(T) on a cluster": -5.97, "HSE06-D3(BJ)": -5.65, "rev-vdW-DF2": -5.47, "RPBE": -4.88, "ωB97M-V on a cluster": -5.93, "r²SCAN+rVV10 in VASP": -5.82}, "agreement": "The slab's 3 methods with dispersion agree on the sign, and span 0.35 eV, or 6% of r²SCAN+rVV10's value. RPBE, without dispersion, has the same sign as r²SCAN+rVV10.", "zero_point_term_to_add_eV": {"r²SCAN+rVV10": 0.05}}], "rate_constants": {"about": "log₁₀ of rates in s⁻¹ over one saddle at one site, by harmonic transition-state theory. Each takes its method's energies, and r²SCAN+rVV10's quantum vibrations of the atoms that the zero-point terms cover, with those under 50 cm⁻¹ raised to that. The spread is that of the methods with dispersion. It isn't the whole error, since tunnelling, other paths, anharmonic motion and the other atoms' entropy are left out. None is given where a barrier is too low for the theory, or from a molecule that the method binds by under 3kT. They haven't been checked against measurements, and aren't rates of growth or etching.", "tables": [{"of": "From the gas over the saddle. It's for a free site and an ideal gas at 1 Torr, and holds while adsorbed molecules mostly desorb again. None is given where they would mostly fill the site.", "rates": [{"celsius": 25, "log10_per_second": {"r²SCAN+rVV10": -0.7, "CCSD(T) on a cluster": -8.4, "HSE06-D3(BJ)": -8.2, "rev-vdW-DF2": 0.7, "RPBE": -7.6, "ωB97M-V on a cluster": -12.0}, "spread_in_decades": 12.7}, {"celsius": 250, "log10_per_second": {"r²SCAN+rVV10": 0.5, "CCSD(T) on a cluster": -3.8, "HSE06-D3(BJ)": -3.7, "rev-vdW-DF2": 1.4, "RPBE": -3.4, "ωB97M-V on a cluster": -5.9}, "spread_in_decades": 7.3}, {"celsius": 600, "log10_per_second": {"r²SCAN+rVV10": 1.4, "CCSD(T) on a cluster": -1.2, "HSE06-D3(BJ)": -1.1, "rev-vdW-DF2": 1.9, "RPBE": -0.9, "ωB97M-V on a cluster": -2.4}, "spread_in_decades": 4.3}]}, {"of": "From the path's start over the saddle. The molecule can desorb instead, so this doesn't rank gases by how readily they react.", "rates": [{"celsius": 25, "log10_per_second": {"r²SCAN+rVV10": 4.2, "CCSD(T) on a cluster": -2.7, "HSE06-D3(BJ)": -2.1, "rev-vdW-DF2": 6.7, "RPBE": null, "ωB97M-V on a cluster": -6.5}, "spread_in_decades": 13.2}, {"celsius": 250, "log10_per_second": {"r²SCAN+rVV10": 7.7, "CCSD(T) on a cluster": 3.8, "HSE06-D3(BJ)": 4.1, "rev-vdW-DF2": 9.1, "RPBE": null, "ωB97M-V on a cluster": 1.6}, "spread_in_decades": 7.5}, {"celsius": 600, "log10_per_second": {"r²SCAN+rVV10": 9.6, "CCSD(T) on a cluster": 7.2, "HSE06-D3(BJ)": 7.4, "rev-vdW-DF2": 10.4, "RPBE": null, "ωB97M-V on a cluster": 5.9}, "spread_in_decades": 4.5}]}, {"of": "Backwards from the path's end over the saddle.", "rates": [{"celsius": 25, "log10_per_second": {"r²SCAN+rVV10": -88.1, "CCSD(T) on a cluster": -98.3, "HSE06-D3(BJ)": -92.7, "rev-vdW-DF2": -80.8, "RPBE": -79.0, "ωB97M-V on a cluster": -101.3}, "spread_in_decades": 20.5}, {"celsius": 250, "log10_per_second": {"r²SCAN+rVV10": -45.1, "CCSD(T) on a cluster": -50.9, "HSE06-D3(BJ)": -47.7, "rev-vdW-DF2": -40.9, "RPBE": -39.9, "ωB97M-V on a cluster": -52.6}, "spread_in_decades": 11.7}, {"celsius": 600, "log10_per_second": {"r²SCAN+rVV10": -22.2, "CCSD(T) on a cluster": -25.6, "HSE06-D3(BJ)": -23.7, "rev-vdW-DF2": -19.7, "RPBE": -19.1, "ωB97M-V on a cluster": -26.7}, "spread_in_decades": 7.0}]}]}, "states": {"about": "All of these are r²SCAN+rVV10's, unless a key names another method. An atom's number is its place in the cell, and a bonded neighbour is any atom within about 1.3 times the sum of the covalent radii, which at a saddle can be a mere contact. Energies count from the surface before the step, with any arriving gas far away. An imaginary wavenumber is from DFT's curvature along a direction that the optimiser's model gave, so its size is a lower limit. Stiff vibrations are the harmonic ones above 1300 cm⁻¹, of the atoms around the reacting bonds alone. Bader's charges are left out where their basins were doubtful, and on a slab with covalent bonds between like atoms, where their signs can mislead. Löwdin's are on another scale, and are too positive by the electrons that their orbitals miss, as their mean shows. A slab's gap and edges are those of the whole thin slab at its k-points, surface states and underside included, so they aren't the material's own. Those points omit Γ, so they can overstate even the slab's gap, and serve only to compare states. Where a molecule has no bound empty level, its LUMO is a state of its box. The dipole is the whole cell's, and is positive where its positive end is on top.", "in_order": [{"state": "the surface before the step", "is": "a minimum", "stiff_vibrations_per_cm": [2151, 2178], "bonded_neighbours_Å": {"Si49": "H73 1.49, O81 1.64, Si41 2.34, Si52 2.41"}, "loewdin_charges_e": {"Si49": 0.73, "mean of all atoms": 0.04}, "gap_eV": {"r²SCAN+rVV10": 1.85, "HSE06-D3(BJ)": 2.28}, "band_edges_from_the_vacuum_eV": {"r²SCAN+rVV10": {"highest_filled": -5.33, "lowest_empty": -3.48}, "HSE06-D3(BJ)": {"highest_filled": -5.58, "lowest_empty": -3.29}}, "dipole_e_Å": 0.01}, {"state": "the arriving gas", "is": "a molecule of H₂O₂", "lengths_Å": {"O82–O83": 1.45}, "stiff_vibrations_per_cm": [1335, 1441, 3755, 3759], "bonded_neighbours_Å": {"O82": "H84 0.97, O83 1.45", "O83": "H85 0.97, O82 1.45"}, "loewdin_charges_e": {"O82": -0.36, "O83": -0.36, "mean of all atoms": 0.04}, "homo_lumo_gap_eV": {"r²SCAN+rVV10": 5.96, "HSE06-D3(BJ)": 7.36}}, {"state": "the path's start", "is": "a minimum", "energy_eV": -0.37, "lengths_Å": {"O82–O83": 1.45, "Si49–O82": 3.13}, "stiff_vibrations_per_cm": [1341, 1462, 2167, 2201, 3618, 3723], "bonded_neighbours_Å": {"Si49": "H73 1.49, O81 1.66, Si41 2.34, Si52 2.40", "O82": "H84 0.97, O83 1.45", "O83": "H85 0.97, O82 1.45"}, "loewdin_charges_e": {"Si49": 0.71, "O82": -0.35, "O83": -0.34, "mean of all atoms": 0.04}, "gap_eV": {"r²SCAN+rVV10": 1.85, "HSE06-D3(BJ)": 2.28}, "dipole_e_Å": -0.19}, {"state": "the saddle", "is": "a saddle", "energy_eV": 0.15, "lengths_Å": {"O82–O83": 1.71, "Si49–O82": 1.93}, "imaginary_wavenumber_per_cm": 344, "stiff_vibrations_per_cm": [2117, 2162, 3695, 3744], "bonded_neighbours_Å": {"Si49": "H73 1.49, O81 1.65, O82 1.93, Si41 2.45, Si52 2.53", "O82": "H84 0.97, Si49 1.93", "O83": "H85 0.97"}, "loewdin_charges_e": {"Si49": 0.89, "O82": -0.41, "O83": -0.46, "mean of all atoms": 0.04}, "gap_eV": {"r²SCAN+rVV10": 1.19, "HSE06-D3(BJ)": 1.72}, "dipole_e_Å": -0.07}, {"state": "the path's end", "is": "a minimum", "energy_eV": -5.82, "lengths_Å": {"O82–O83": 2.88, "Si49–O82": 1.65}, "stiff_vibrations_per_cm": [1634, 2174, 2212, 3719, 3881], "bonded_neighbours_Å": {"Si49": "H73 1.48, O81 1.62, O82 1.65, Si41 2.33", "O82": "Si49 1.65, Si52 1.67", "O83": "H85 0.96, H84 0.97"}, "loewdin_charges_e": {"Si49": 1.18, "O82": -0.8, "O83": -0.73, "mean of all atoms": 0.04}, "gap_eV": {"r²SCAN+rVV10": 1.85, "HSE06-D3(BJ)": 2.29}, "dipole_e_Å": 0.07, "other_bonds_since_the_reactants": "Si52–O82 and O83–H84 formed, and Si49–Si52 and O82–H84 parted"}]}, "structures": {"about": "Positions in Å of the reacting groups and the atoms that hold them, with the vacuum along +z. The minima and saddles are r²SCAN+rVV10's. The slab is periodic in its plane, so two bonded atoms may be printed a cell apart.", "the path's start": "Si41 4.22 6.73 13.71; Si49 3.59 5.10 15.26; Si52 5.04 3.20 15.01; H73 3.72 5.63 16.64; O81 1.99 4.75 15.03; O82 2.65 3.06 17.45; O83 1.64 4.03 17.82; H84 2.17 2.24 17.62; H85 1.41 4.38 16.94", "the saddle": "Si41 4.21 6.65 13.76; Si49 3.51 5.05 15.47; Si52 5.11 3.16 14.98; H73 3.70 5.95 16.64; O81 1.95 4.88 14.96; O82 3.22 3.57 16.67; O83 2.06 3.63 17.91; H84 3.94 3.49 17.32; H85 1.33 3.30 17.36", "the path's end": "Si41 4.23 6.78 13.71; Si49 3.34 5.44 15.40; Si52 5.27 2.98 15.05; H73 3.19 6.16 16.69; O81 1.87 4.92 14.96; O82 4.30 4.14 15.74; O83 2.81 2.51 17.58; H84 3.34 3.23 17.23; H85 2.32 2.89 18.31"}, "notes_on_the_results": {"doubts": ["By the path's end, Si49–Si52 and O82–H84 parted too. The search didn't ask for that, and the energies include it."]}, "run_times": ["relaxations with the learned potential PET-MAD and D3(BJ) (81 atoms): 50 s on 8 vCPUs (Intel Xeon).", "r²SCAN+rVV10 relaxation in our DFT code, with the learned potential PET-MAD choosing the steps, 10 runs (81 to 85 atoms): 31 to 153 s each on 16 vCPUs (AMD EPYC, AMD EPYC 9755, Intel Xeon).", "r²SCAN+rVV10 single point in our DFT code, with a search for lower electronic states, 13 runs (81 to 85 atoms): 51 to 253 s each on 16 vCPUs (AMD EPYC, AMD EPYC 9R45, Intel Xeon).", "search for the step's paths with the learned potential PET-MAD and D3(BJ), 2 runs (85 atoms): 2,278 to 4,384 s each on 16 vCPUs (AMD EPYC).", "starts for a second search with the learned potential PET-MAD and D3(BJ), 2 runs (85 atoms): 165 to 312 s each on 8 vCPUs (AMD EPYC).", "searches for saddles and their ends with a learned potential, and not DFT, 2 runs (85 atoms): 160 to 237 s each on one shared H100.", "search for the lowest product with the learned potential PET-MAD and D3(BJ) (85 atoms): 524 s on 16 vCPUs (AMD EPYC).", "r²SCAN+rVV10 relaxation of a molecule in our DFT code, with the learned potential PET-MAD choosing the steps (4 atoms): 34 s on 8 vCPUs (Intel Xeon).", "r²SCAN+rVV10 single point of a molecule in our DFT code, with a search for lower electronic states (4 atoms): 22 s on 8 vCPUs (AMD EPYC).", "rev-vdW-DF2 single point of a molecule in our DFT code, with a search for lower electronic states (4 atoms): 14 s on 8 vCPUs (AMD EPYC).", "RPBE single point of a molecule in our DFT code, with a search for lower electronic states (4 atoms): 11 s on 8 vCPUs (AMD EPYC).", "HSE06-D3(BJ) single point of a molecule in our DFT code, with a search for lower electronic states (4 atoms): 21 s on 8 vCPUs (AMD EPYC).", "ωB97M-V single point of a molecule in our DFT code, with a search for lower electronic states (4 atoms): 61 s on 8 vCPUs (AMD EPYC).", "rev-vdW-DF2 single point in our DFT code, with a search for lower electronic states, 2 runs (81 to 85 atoms): 31 to 96 s each on 16 vCPUs (AMD EPYC, Intel Xeon).", "RPBE single point in our DFT code, with a search for lower electronic states, 2 runs (81 to 85 atoms): 25 to 104 s each on 16 vCPUs (AMD EPYC, Intel Xeon).", "HSE06-D3(BJ) single point in our DFT code, with a search for lower electronic states (81 atoms): 14 s on one H200.", "ωB97M-V single point in our DFT code, with a search for lower electronic states (81 atoms): 44 s on one H200.", "HSE06-D3(BJ) single point in our DFT code, with a search for lower electronic states (85 atoms): 389 s on 16 vCPUs (Intel Xeon).", "ωB97M-V single point in our DFT code, with a search for lower electronic states (85 atoms): 3,123 s on 16 vCPUs (Intel Xeon).", "r²SCAN+rVV10 force constants by finite differences in our DFT code, 6 runs (81 to 85 atoms): 626 to 1,075 s each on 16 vCPUs (AMD EPYC, Intel Xeon).", "r²SCAN+rVV10 force constants by finite differences in our DFT code (4 atoms): 80 s on 8 vCPUs (AMD EPYC).", "r²SCAN+rVV10 search for saddles and their ends in our DFT code, with the learned potential PET-MAD choosing the steps (85 atoms): 923 s on 16 vCPUs (AMD EPYC).", "rev-vdW-DF2 single points on 3 structures in our DFT code, with a search for lower electronic states (85 atoms): 187 s on 16 vCPUs (Intel Xeon).", "RPBE single points on 3 structures in our DFT code, with a search for lower electronic states (85 atoms): 151 s on 16 vCPUs (Intel Xeon).", "HSE06-D3(BJ) single points on 3 structures in our DFT code, with a search for lower electronic states (85 atoms): 1,061 s on 16 vCPUs (AMD EPYC).", "single points of a molecule or a capped cluster in HSE06-D3(BJ), ωB97M-V, r²SCAN+rVV10, in a triple-zeta basis, in our DFT code, 5 runs (4 to 23 atoms): 7 to 37 s each on 8 vCPUs (AMD EPYC, Intel Xeon).", "CCSD(T) of a molecule or a capped cluster in a triple-zeta basis, with MP2 in a quadruple-zeta one, in our DFT code, 4 runs (19 to 23 atoms): 82 to 649 s each on 16 vCPUs (AMD EPYC, Intel Xeon).", "CCSD(T) of a molecule or a capped cluster in a triple-zeta basis, with MP2 in a quadruple-zeta one, in our DFT code (4 atoms): 7 s on 8 vCPUs (AMD EPYC).", "search for open lines to the bond with the learned potential PET-MAD and D3(BJ) (85 atoms): 612 s on 16 vCPUs (AMD EPYC).", "r²SCAN+rVV10 search for a direct attack in our DFT code, with the learned potential PET-MAD choosing the steps (85 atoms): 436 s on 16 vCPUs (AMD EPYC).", "search for an intact product with the learned potential PET-MAD and D3(BJ) (85 atoms): 544 s on 16 vCPUs (AMD EPYC)."]}